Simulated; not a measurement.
{"formula": "SrMoO3", "space_group": "P4/mmm", "property": "core-level binding energy in X-ray photoemission", "of": {"line": "Mo 3d5/2"}, "method": {"name": "r²SCAN+U (U = 2.7 eV on Mo) without the valence electrons' spin–orbit coupling, with a core electron lifted to the Fermi level on one atom in a supercell of 40 atoms, and the valence electrons relaxed (ΔSCF)", "program": "dft", "known_error": "We have set no line with a U against a measurement. Without one, r²SCAN's own energies in crystals with a gap were usually too high, by up to 1.3 eV for a 1s line and 3.8 for others."}, "notes": ["Whether the hole leaves its atom in the same spin state wasn't checked.", "The energies are the calculation's own, with no measured line to set their scale. In the supercell, the DFT code's search for a lower state of the electrons was off. Satellites, vibrations and surfaces are left out.", "The remaining notes are on the crystal's structure and ground state.", "r²SCAN+U can choose the wrong magnetic order, or give one to a crystal that really has none.", "With a U, an order of the d orbitals can distort a crystal far more than it really does."], "caution": "Some of these results are doubtful; see the notes after them.", "values": {"binding_energy_from_the_fermi_level_eV": null, "counted_from": "the Fermi level"}, "structure": {"cell": {"a": 4.065, "c": 3.902}, "sites": [["Sr", "1a", 0, 0, 0], ["Mo", "1d", 0.5, 0.5, 0.5], ["O", "1c", 0.5, 0.5, 0], ["O", "2e", 0, 0.5, 0.5]], "relaxed_in": "r²SCAN+U (U = 2.7 eV on Mo)", "starting_structure": "a calculated one from the Materials Project"}, "ground_state": {"method": "r²SCAN+U", "program": "dft", "energy_above_hull_meV_per_atom": 30, "magnetic_order": "antiferromagnetic"}, "notes_on_the_results": {"notes": ["A magnetic oxide or halide that has no gap here may be a false metal, whose orbitals can rearrange throughout the supercell once the hole lowers the symmetry, and so make the hole too cheap. A check of that in a cell of another size gave no result, so these numbers aren't counted as this crystal's values.", "These are the figures that aren't counted. Mo 229.12 eV.", "The spins were started in the crystal's antiferromagnetic order. The calculated moment on Mo, if it is real, would split the line into a multiplet. The hole's spin is lined up with it in the cheaper way, and only that one energy is given.", "The remaining notes are on the crystal's structure and ground state.", "The crystal's relaxation began in space group Pm-3m with 5 atoms in the primitive cell, and didn't keep that symmetry.", "The crystal lies 30 meV per atom above another structure of this formula, one from the Materials Project in space group P-1.", "The crystal comes out as a metal with its U, which suits insulators: a U favours moments, and an order of charges or orbitals that would open a gap can be missed."]}, "run_times": {"this_property": ["r²SCAN+U single point (10 atoms, 300 k-points, spin-polarised): 23 s on 4 vCPUs (AMD EPYC).", "r²SCAN+U ΔSCF core-level binding energy from a ground state and a core-hole run (40 atoms, 75 k-points, spin-polarised): 66 s on 16 vCPUs (AMD EPYC).", "r²SCAN single point (10 atoms, 300 k-points, spin-polarised): 23 s on 4 vCPUs (AMD EPYC).", "r²SCAN ΔSCF core-level binding energy from a ground state and a core-hole run (40 atoms, 75 k-points, spin-polarised): 90 s on 16 vCPUs (AMD EPYC).", "r²SCAN+U ΔSCF core-level binding energy from a ground state and a core-hole run, with its SCF unconverged (20 atoms, 5×5×5 k-mesh, spin-polarised): 90 s on 16 vCPUs (AMD EPYC).", "Together these used 69 vCPU-minutes."]}}